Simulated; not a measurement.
{"material": "amorphous Al₅₈Si₂₈Ca₁₄ oxide", "nominal_atomic_percent": {"Al": 22.57, "Ca": 5.45, "O": 61.09, "Si": 10.89}, "how_its_cells_were_made": "The learned potential PET-MAD-S 1.6 cooled 6 melts of about 101 atoms (starting temperature 3500 to 4300 K) at 77 to 94 K/ps, with its pressure corrected to DFT's, to 45% of their starting temperature, and then to 300 K in a few ps. VASP, in r²SCAN+rVV10 without spin, then relaxed each glass's atoms and volume at 0 K. Springs kept the hot anions from pairing. So fast a quench leaves more disorder than a real glass has, and the composition may really crystallise or unmix.", "cell": "Number 3 of 6. One cell's values scatter about the glass's.", "atoms_in_the_cell": {"Al": 24, "Ca": 5, "O": 63, "Si": 11}, "structure": {"method": "A learned potential's quench, last relaxed in r²SCAN+rVV10 by our DFT code.", "cubic_cell_side_angstrom": 11.003, "positions_angstrom": {"Al": [[5.53, 5.02, 2.75], [10.17, 0.37, 2.36], [6.31, 7.82, 10.4], [5.1, 8.18, 3.34], [2.63, 3.41, 6.7], [4.5, 1.54, 8.3], [3.17, 1.74, 3.98], [9.85, 2.81, 4.46], [7.69, 8.34, 4.92], [7.5, 5.17, 10.9], [7.16, 6.97, 2.19], [4.74, 7.94, 5.9], [2.63, 6.71, 7.03], [3.73, 5.9, 9.71], [7.86, 0.54, 4.27], [6.49, 10.25, 1.61], [2.17, 3.3, 9.76], [1.74, 1.31, 1.21], [7.08, 6.47, 7.6], [8.69, 4.05, 2.15], [8.21, 5.32, 4.95], [2.93, 3.73, 1.29], [6.17, 10.8, 9.82], [8.1, 9.1, 8.0]], "Ca": [[5.71, 2.08, 1.8], [8.08, 1.61, 7.78], [2.67, 10.62, 6.07], [3.09, 9.04, 9.18], [2.61, 6.89, 2.81]], "O": [[4.69, 4.78, 8.75], [9.66, 2.57, 6.14], [10.77, 1.22, 7.89], [3.1, 10.95, 3.77], [4.54, 0.09, 9.27], [9.74, 9.73, 7.99], [4.81, 10.98, 1.63], [2.56, 6.73, 8.74], [0.11, 10.49, 5.87], [10.15, 4.98, 2.16], [2.54, 2.1, 5.54], [2.22, 10.64, 1.23], [1.49, 10.23, 8.05], [3.42, 5.07, 6.36], [5.21, 3.34, 6.37], [7.12, 5.12, 6.33], [2.67, 2.28, 0.08], [10.81, 10.02, 3.26], [4.7, 0.88, 6.64], [4.68, 7.27, 10.27], [7.83, 6.83, 3.94], [6.04, 2.46, 8.67], [3.08, 2.63, 8.32], [4.92, 2.01, 4.12], [8.16, 2.48, 1.6], [1.83, 4.85, 2.13], [6.23, 3.92, 10.84], [3.89, 7.41, 4.49], [0.34, 3.51, 3.98], [2.87, 4.7, 10.67], [0.97, 3.67, 7.22], [3.46, 8.46, 6.92], [4.52, 3.98, 1.92], [7.19, 5.18, 8.99], [9.77, 5.65, 5.66], [8.59, 9.94, 4.83], [9.13, 1.86, 10.21], [5.95, 8.77, 4.93], [5.36, 6.7, 2.37], [0.69, 6.19, 3.9], [7.23, 5.05, 1.99], [5.37, 6.55, 6.82], [7.06, 1.42, 5.6], [9.56, 3.49, 8.4], [8.93, 10.93, 1.17], [10.24, 8.1, 4.96], [9.43, 1.23, 3.79], [1.08, 6.91, 6.36], [7.24, 10.58, 8.43], [7.42, 6.88, 0.4], [6.73, 8.71, 2.49], [5.45, 5.01, 4.45], [6.83, 0.89, 0.07], [7.9, 7.9, 6.63], [0.46, 3.35, 10.07], [2.59, 2.28, 2.47], [3.74, 8.79, 2.36], [6.33, 9.47, 10.95], [8.5, 3.87, 3.96], [7.19, 7.81, 8.87], [6.91, 0.36, 2.9], [9.07, 4.39, 10.93], [0.08, 1.51, 1.48]], "Si": [[10.66, 2.8, 7.37], [3.44, 10.37, 2.24], [9.88, 3.34, 10.01], [5.49, 1.91, 5.62], [0.01, 10.61, 7.57], [0.47, 4.78, 3.02], [10.27, 9.69, 4.72], [10.95, 6.66, 5.29], [5.25, 4.98, 6.04], [5.99, 4.0, 9.25], [8.35, 1.29, 0.52]]}}, "density": {"method": "The volume that VASP's r²SCAN+rVV10 gave after the learned potential's quench.", "known_error": "It was 4% from the measured density (root mean square) in 45 oxide glasses and dense films.", "g_per_cm3": 2.7}, "thermal_conductivity": {"method": "Calculated by the harmonic theory of Allen and Feldman, in r²SCAN+rVV10 without spin, by our plane-wave PAW DFT code. That relaxed the cell's atoms again at its volume, to 0.003 eV/Å, and found its force constants by perturbation theory, at 500 eV and Γ. They were interpolated to 4×4×4 wavevectors, with the long-ranged forces of the Born charges. A mode's diffusivity sums its couplings to the others by the heat flux, and we gave that sum's delta function a Gaussian's standard deviation of 1.4 meV, which is four spacings of the lower half of the modes. The modes have Bose–Einstein statistics, and the structure is frozen at every temperature. Anharmonicity, the long free paths of sound waves, any electrons' heat and a film's interfaces are left out.", "known_error": "It usually reads low, and it failed its check on films. For about 55 bulk oxide glasses at room temperature, it gave a median 0.8 of the measured value, and 0.65 to 1.1 for eight in ten. About a quarter of those were measured as diffusivities, which we multiplied by our own heat capacities. For 19 oxide and nitride films the median was 0.8 too, but that range was 0.5 to 1.6, and it predicted the changes between one laboratory's films no better than assuming none. In–Zn and In–Ga–Zn oxides read 0.45 to 0.75, and no oxide of Hf or Zr could be checked. Other temperatures are nearly unchecked, and the cold values can be much lower still, as Si₃N₄'s was at 100 K.", "at_300_k_w_per_m_k": 1.01, "along_x_y_and_z_at_300_k_w_per_m_k": [0.986, 1.05, 1.01], "by_temperature_w_per_m_k": {"100 K": 0.448, "150 K": 0.662, "200 K": 0.819, "250 K": 0.932, "300 K": 1.01, "400 K": 1.12, "500 K": 1.19, "600 K": 1.23}}, "dielectric_response": {"method": "Perturbation theory in r²SCAN+rVV10 by our DFT code, on a shifted 2×2×2 mesh, with the ions' part from the harmonic modes at Γ. One soft mode can dominate that part in a cell.", "known_error": "These weren't themselves checked against measurements. In 356 oxide cells both constants were a median 2% above those of a method in VASP, whose static constant erred by about 25% against measured oxides. That one was 1.6 to 1.8 times too high for five of nine films with much La or Zr, and only 0.4 to 0.6 of the four highest measured constants, those of Nb₂O₅, SrTa₂O₆, LaLuO₃ and a bismuth borate.", "electronic_dielectric_constant": 2.53, "static_dielectric_constant": 6.89, "mean_born_charges_e": {"Al": 2.64, "Ca": 2.38, "O": -1.74, "Si": 3.13}}, "run_times": ["r²SCAN+rVV10 relaxation, perturbation theory with a field and Allen–Feldman sums in our DFT code (103 atoms): 467 s on 16 vCPUs (AMD EPYC)."]}